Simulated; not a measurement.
{"formula": "LuSbI6", "space_group": "C2", "property": "spin–orbit splittings at the band edges", "method": {"name": "r²SCAN with spin–orbit coupling", "program": "dft", "known_error": "In our tests on 11 semiconductors with no atom heavier than tellurium, r²SCAN's split-off energies were typically 5% under the measured ones (in Carrier and Wei, arXiv:cond-mat/0403409), while its gaps are usually too narrow, and its spin splittings have had only one test against measurement (Sakano et al., arXiv:1205.3005)."}, "notes": ["The bands, and so the gap, were made self-consistent with spin–orbit coupling, with no atom moved.", "Coordinates of k are in the reciprocal axes of the conventional cell.", "The remaining notes are on the crystal's structure and ground state.", "The gap of a halide in r²SCAN+rVV10 is typically 25 to 35% too narrow, by our tests.", "With spin–orbit coupling a gap in r²SCAN+rVV10 is usually too narrow, so it needn't be nearer the real one than the gap without."], "values": {"r²SCAN_gap_without_the_coupling_eV": 2.63, "r²SCAN_gap_with_the_coupling_eV": 2.36, "valence_top_at": "near k = (0.21, 0.29, 0.17)", "conduction_bottom_at": "near k = (0.56, 0.1, −0.6)", "valence_spin_splitting_meV": 120, "conduction_spin_splitting_meV": 110}, "structure": {"cell": {"a": 7.424, "b": 12.857, "c": 7.347, "beta": 109.47}, "sites": [["Lu", "2a", 0, 0, 0], ["Sb", "2a", 0, 0.3333, 0], ["I", "4c", 0.24, 0.1635, 0.253], ["I", "4c", 0.2441, 0.9977, 0.7514], ["I", "4c", 0.2482, 0.8385, 0.2492]], "relaxed_in": "r²SCAN+rVV10", "starting_structure": "a guess, made by putting other elements into another crystal's structure, and relaxing or resizing it with learned potentials"}, "ground_state": {"method": "r²SCAN+rVV10", "program": "dft", "energy_above_hull_meV_per_atom": 3, "magnetic_order": "none"}, "notes_on_the_results": {"notes": ["Without the coupling, the conduction edge at the zone-boundary point k = (0.5, 0.5, −0.5) has three levels within 492 meV. With it, the second pair of levels there lies 455 meV higher than the first, and the third 656 meV higher. The closest fit to one threefold level has a split-off energy of 371 meV. That doesn't count as a value, since levels so far apart may be unrelated, and fit by chance.", "Without the coupling, the valence edge isn't a threefold level that lies clear of the other bands, so it gets no split-off energy.", "Spins at the valence edge: the band's two branches lie 121 meV apart. The edge is a valley away from the k-points at which time reversal makes them meet, so it has no linear coefficient. Of such points the band comes nearest to the edge at the zone-boundary point k = (0, 1, 0), 206 meV lower, near which its branches part by 2αk, with α of 0.74 eV Å along [3 0 1], 0.29 along [0 1 0], and next to nothing at right angles to both.", "Spins at the conduction edge: the band's two branches lie 107 meV apart. The edge is a valley away from the k-points at which time reversal makes them meet, so it has no linear coefficient. Of such points the band comes nearest to the edge at the zone-boundary point k = (0.5, 0.5, −0.5), 33 meV higher, near which its branches part by 2αk, with α of 0.36 eV Å roughly along [3 −3 1], 0.12 roughly along [3 1 1], and next to nothing at right angles to both."]}, "run_times": {"this_property": ["r²SCAN single point, 2 runs (8 atoms): 14 s (3×3×3 k-mesh) and 40 s (5×5×5 k-mesh) on 4 vCPUs (Intel Xeon).", "r²SCAN single point with band energies, 3 runs (8 atoms, 3×3×3 k-mesh): from 26 s (bands at 27 k-points) to 51 s (bands at 78 k-points) on 4 vCPUs (Intel Xeon), summing to 1.8 min.", "r²SCAN+SOC single point with band energies (8 atoms, 3×3×3 k-mesh, with a search for the band edges over many further k-points): 96 s on 16 vCPUs (Intel Xeon).", "Together these used 36 vCPU-minutes."]}}